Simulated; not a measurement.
{"series": "Permittivity and gap: Ruddlesden–Popper Sr₄Ti₃O₁₀ with 2 La for Sr in 2 formula units, made neutral, in the lowest arrangement found, stress-free", "what_changes": "what makes it neutral", "about": "These values are gathered from the members' own records, and the series may have further members that aren't given here. A pair of members is compared in the methods that have both. The methods disagree on it if two put it in opposite orders, each by more than any stated margin, and it's otherwise too close to tell if one is within that margin. Signs are counted likewise. A percentage is null where the mean size is within the margin. Agreement between methods doesn't show that they're right.", "quantities": [{"quantity": "1000 over the mean static permittivity", "methods_and_checks": ["DFT in VASP at 0 K, in small ordered cells, from structures that the learned potential PET-MAD proposed. Each functional has its own relaxations. A ferroelectric cell's permittivity is that of one frozen domain. So a dopant or strain that makes it more polar can lower it here, and yet raise it at room temperature, by bringing the Curie point nearer. No such permittivity has a check against measurements. Of the checks against measurements that bear on such cells, r²SCAN+rVV10 passed 2 and missed 3, as the members' records say. It missed the check of changes with doping and alloying. A doped cell is one arrangement in one shape of cell, either of which can decide the sign of a change."], "members": [{"member": "2 Al for Ti", "note": "As the cell repeats, its added La and Al atoms form endless sheets of sites under 4 Å apart. By formal charges, its ions' shifts give a polarisation in µC/cm² of 1.5 in r²SCAN+rVV10, 1.4 in PBEsol and 1.3 in the LDA. Its own record lists a doubt.", "r²SCAN+rVV10": 24.1, "PBEsol": 21.8, "LDA": 24.9}, {"member": "2 Na for Sr", "note": "As the cell repeats, its added Na and La atoms form endless sheets of sites under 4 Å apart. By formal charges, its ions' shifts give a polarisation in µC/cm² of 3.9 in r²SCAN+rVV10, 4.6 in PBEsol and 4.7 in the LDA. Its own record lists a doubt.", "r²SCAN+rVV10": 13.3, "PBEsol": 10.7, "LDA": 15.0}, {"member": "2 Sc for Ti", "note": "As the cell repeats, its added La and Sc atoms form endless sheets of sites under 4 Å apart. By formal charges, its ions' shifts give a polarisation in µC/cm² of 1 in r²SCAN+rVV10, 1.6 in PBEsol and 0.5 in the LDA. Its own record lists a doubt.", "r²SCAN+rVV10": 14.9, "PBEsol": 15.6, "LDA": 17.0}], "agreement": {"margin": 0.4, "all methods": {"on_each_member's_sign": {"agree": 3, "disagree": 0}, "on_each_pair's_order": {"agree": 3, "disagree": 0}}, "PBEsol against r²SCAN+rVV10": {"on_each_member's_sign": {"agree": 3, "disagree": 0}, "on_each_pair's_order": {"agree": 3, "disagree": 0}, "mean_difference": -1.4, "mean_absolute_difference_as_percent_of_the_mean_size": 10.7, "mean_absolute_difference_in_changes_between_members_as_percent_of_their_mean_size": 30.6}, "LDA against r²SCAN+rVV10": {"on_each_member's_sign": {"agree": 3, "disagree": 0}, "on_each_pair's_order": {"agree": 3, "disagree": 0}, "mean_difference": 1.53, "mean_absolute_difference_as_percent_of_the_mean_size": 8.8, "mean_absolute_difference_in_changes_between_members_as_percent_of_their_mean_size": 12.0}}}, {"quantity": "the permittivity between fields of ±1 MV/cm along the most polarisable axis", "methods_and_checks": ["DFT in VASP at 0 K, in small ordered cells, from structures that the learned potential PET-MAD proposed. Each functional has its own relaxations. Of the checks against measurements that bear on such cells, r²SCAN+rVV10 passed none and missed 1, as the members' records say. A doped cell is one arrangement in one shape of cell, either of which can decide the sign of a change."], "members": [{"member": "2 Al for Ti", "note": "As the cell repeats, its added La and Al atoms form endless sheets of sites under 4 Å apart. Its own record lists a doubt.", "r²SCAN+rVV10": 49.2, "PBEsol": 55.1, "LDA": 47.9}, {"member": "2 Na for Sr", "note": "As the cell repeats, its added Na and La atoms form endless sheets of sites under 4 Å apart. Its own record lists a doubt.", "r²SCAN+rVV10": 88.9, "PBEsol": 106.0, "LDA": 83.3}, {"member": "2 Sc for Ti", "note": "As the cell repeats, its added La and Sc atoms form endless sheets of sites under 4 Å apart. Its own record lists a doubt.", "r²SCAN+rVV10": 78.4, "PBEsol": 87.2, "LDA": 71.4}], "agreement": {"margin": 2.5, "all methods": {"on_each_member's_sign": {"agree": 3, "disagree": 0}, "on_each_pair's_order": {"agree": 3, "disagree": 0}}, "PBEsol against r²SCAN+rVV10": {"on_each_member's_sign": {"agree": 3, "disagree": 0}, "on_each_pair's_order": {"agree": 3, "disagree": 0}, "mean_difference": 10.6, "mean_absolute_difference_as_percent_of_the_mean_size": 14.7, "mean_absolute_difference_in_changes_between_members_as_percent_of_their_mean_size": 28.2}, "LDA against r²SCAN+rVV10": {"on_each_member's_sign": {"agree": 3, "disagree": 0}, "on_each_pair's_order": {"agree": 3, "disagree": 0}, "mean_difference": -4.63, "mean_absolute_difference_as_percent_of_the_mean_size": 6.4, "mean_absolute_difference_in_changes_between_members_as_percent_of_their_mean_size": 14.4}}}, {"quantity": "the gap, in eV", "methods_and_checks": ["DFT in VASP at 0 K, in small ordered cells, from structures that the learned potential PET-MAD proposed. Each functional has its own relaxations, but for the hybrids and any G₀W₀, which are on the r²SCAN+rVV10 structures. Of the checks against measurements that bear on such cells, HSE06 passed 1 and missed none, as the members' records say. A doped cell is one arrangement in one shape of cell, either of which can decide the sign of a change."], "members": [{"member": "2 Al for Ti", "note": "As the cell repeats, its added La and Al atoms form endless sheets of sites under 4 Å apart. Its own record lists a doubt.", "r²SCAN+rVV10": 2.36, "PBEsol": 1.98, "LDA": 1.97, "HSE06": 3.48, "dielectric-dependent hybrid": 3.71}, {"member": "2 Na for Sr", "note": "As the cell repeats, its added Na and La atoms form endless sheets of sites under 4 Å apart. Its own record lists a doubt.", "r²SCAN+rVV10": 2.56, "PBEsol": 2.14, "LDA": 2.14, "HSE06": 3.69, "dielectric-dependent hybrid": 3.83}, {"member": "2 Sc for Ti", "note": "As the cell repeats, its added La and Sc atoms form endless sheets of sites under 4 Å apart. Its own record lists a doubt.", "r²SCAN+rVV10": 2.47, "PBEsol": 2.07, "LDA": 1.98, "HSE06": 3.62, "dielectric-dependent hybrid": 3.8}], "agreement": {"margin": 0.02, "all methods": {"on_each_member's_sign": {"agree": 3, "disagree": 0}, "on_each_pair's_order": {"agree": 2, "disagree": 0, "too_close_to_tell": 1}}, "PBEsol against r²SCAN+rVV10": {"on_each_member's_sign": {"agree": 3, "disagree": 0}, "on_each_pair's_order": {"agree": 3, "disagree": 0}, "mean_difference": -0.4, "mean_absolute_difference_as_percent_of_the_mean_size": 16.2, "mean_absolute_difference_in_changes_between_members_as_percent_of_their_mean_size": 20.0}, "LDA against r²SCAN+rVV10": {"on_each_member's_sign": {"agree": 3, "disagree": 0}, "on_each_pair's_order": {"agree": 2, "disagree": 0, "too_close_to_tell": 1}, "mean_difference": -0.433, "mean_absolute_difference_as_percent_of_the_mean_size": 17.6, "mean_absolute_difference_in_changes_between_members_as_percent_of_their_mean_size": 50.0}, "HSE06 against r²SCAN+rVV10": {"on_each_member's_sign": {"agree": 3, "disagree": 0}, "on_each_pair's_order": {"agree": 3, "disagree": 0}, "mean_difference": 1.13, "mean_absolute_difference_as_percent_of_the_mean_size": 46.0, "mean_absolute_difference_in_changes_between_members_as_percent_of_their_mean_size": 15.0}, "dielectric-dependent hybrid against r²SCAN+rVV10": {"on_each_member's_sign": {"agree": 3, "disagree": 0}, "on_each_pair's_order": {"agree": 3, "disagree": 0}, "mean_difference": 1.32, "mean_absolute_difference_as_percent_of_the_mean_size": 53.5, "mean_absolute_difference_in_changes_between_members_as_percent_of_their_mean_size": 40.0}}}]}